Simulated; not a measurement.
{"formula": "CdZn2S3", "space_group": "Cc", "property": "core-level binding energy in X-ray photoemission", "of": {"line": "Cd 3d5/2"}, "method": {"name": "HSE06 without the valence electrons' spin–orbit coupling, with a core electron taken out of one atom in a supercell of 36 atoms, and the valence electrons relaxed (ΔSCF)", "program": "dft", "known_error": "In our tests without moments, this calculation in HSE06 put 15 measured lines of elements past Ti too low by 0.4 to 2.8 eV, so only differences between one element's crystals should be set against measurements."}, "notes": ["The hole leaves the supercell charged. The DFT code adds 0.41 eV for its periodic images, with the electrons' permittivity of 5.4 to 5.5 that it gives in r²SCAN.", "Counted from the valence band's top, an energy tells as much of that top as of the atom's charge, and a spectrum that is counted from the Fermi level would lie higher.", "The energies are the calculation's own, with no measured line to set their scale. In the supercell, the DFT code's search for a lower state of the electrons was off. Satellites, vibrations and surfaces are left out.", "The remaining notes are on the crystal's structure and ground state.", "The gap in r²SCAN is typically 20 to 30% too narrow, by our tests."], "values": {"binding_energy_from_the_valence_band_top_eV": 401.46, "counted_from": "the valence band's top"}, "structure": {"cell": {"a": 6.787, "b": 11.804, "c": 6.76, "beta": 109.08}, "sites": [["Cd", "4a", 0, 0.0869, 0], ["Zn", "4a", 0.0004, 0.417, 0.0028], ["Zn", "4a", 0.0017, 0.2547, 0.5038], ["S", "4a", 0.1053, 0.4185, 0.3696], ["S", "4a", 0.1357, 0.2625, 0.8717], ["S", "4a", 0.1386, 0.0947, 0.3946]], "relaxed_in": "r²SCAN", "starting_structure": "a calculated one from the Alexandria database"}, "ground_state": {"method": "r²SCAN", "program": "dft", "energy_above_hull_meV_per_atom": 10, "magnetic_order": "none"}, "notes_on_the_results": {"notes": ["The same calculation in plain r²SCAN gives 404.16 eV. Part of that difference is the core's own, and alike in all of the element's crystals."]}, "run_times": {"this_property": ["HSE06 single point (12 atoms, 3×3×3 k-mesh): 23 s on 16 vCPUs (AMD EPYC).", "r²SCAN DFPT permittivity and Born charges with their ground state (12 atoms, 80 k-points, further k-points of its own for the field's response): 46 s on 16 vCPUs (AMD EPYC).", "pydefect, image-charge correction: 2 s on 4 vCPUs (AMD EPYC).", "HSE06 ΔSCF core-level binding energy from a ground state and a spin-polarised core-hole run (36 atoms, 9 k-points): 28 min on 16 vCPUs (AMD EPYC).", "r²SCAN single point (12 atoms, 3×3×3 k-mesh): 10 s on 4 vCPUs (AMD EPYC).", "r²SCAN ΔSCF core-level binding energy from a ground state and a spin-polarised core-hole run (36 atoms, 9 k-points): 72 s on 16 vCPUs (AMD EPYC).", "Together these used 8.1 vCPU-hours."]}}